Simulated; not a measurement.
{"formula": "Cd0.357Mg0.643SiAs2", "space_group": "I-42d", "property": "random alloy", "of": {"alloy": "Cd1-xMgxSiAs2", "x": 0.643}, "method": {"name": "r²SCAN on a special quasirandom cell of 112 atoms, at 0 K and without the entropy of mixing; the gap is HSE06's without spin–orbit coupling, self-consistent on one k-point, plus what a dense mesh adds in the end members, and with degenerate band edges averaged", "program": "The DFT code, and icet 4.0 for the arrangement", "known_error": "In our tests on 14 alloys of tetrahedral semiconductors, the gap (with spin–orbit coupling, where that was calculated) was on average 0.2 eV narrower than the measured one (mostly at low temperature); outside the nitrides the bowing was on average 0.1 eV off, and usually too small; and six alloys' interaction parameters lay on average 0.03 eV from those fitted to phase diagrams, usually above."}, "notes": ["The gap with spin–orbit coupling is HSE06's, less the 0.04 eV that the coupling takes from the end members' gaps in r²SCAN, in proportion.", "The distances are means over each shared site's 4 nearest atoms.", "The formation energy is relative to hcp Cd, hcp Mg, diamond Si and black As (not its usual form)."], "structure": {"cell": {"a": 5.914, "c": 10.787}, "sites": [[{"Cd": 0.357, "Mg": 0.643}, "4a", 0, 0, 0], ["Si", "4b", 0, 0, 0.5], ["As", "8d", 0.2881, 0.25, 0.125]], "relaxed_in": "r²SCAN", "starting_structure": "one between the relaxed CdSiAs2 and MgSiAs2, both begun in the structure of CdSiAs2, which is a calculated one from the Materials Project"}, "values": {"band_gap_eV": 1.78, "band_gap_with_spin_orbit_eV": 1.74, "gap_type": "direct", "valence_top_at": "Γ", "conduction_bottom_at": "Γ", "bowing_at_this_x_eV": 0.05, "end_members_gaps_in_this_structure_eV": {"CdSiAs2": 1.43, "MgSiAs2": 1.81}, "mixing_energy_meV_per_atom": -0.6, "interaction_parameter_eV_per_shared_site": -0.011, "formation_energy_eV_per_atom": -0.344, "density_g_per_cm3": 4.11, "volume_Å3_per_atom": 23.58, "volume_above_vegards_law_percent": 0.0, "mean_nearest_neighbour_distances_Å": {"Cd–As": 2.65, "Mg–As": 2.62}}, "ground_state": {"method": "r²SCAN", "program": "dft", "energy_above_hull_meV_per_atom": 0}, "notes_on_the_results": {"notes": ["Two conduction states at Γ cross in this series. One is zinc blende's s-like state, which is the lower of the two in CdSiAs2. The cations' order folds the other to Γ from zinc blende's zone boundary, and it's the lower in MgSiAs2, whose least gap needn't be at Γ. This cell's edge is the folded one, by an unfolding of its semilocal levels onto zinc blende, with the shift that HSE06 gives them in the end members. So its gap at Γ is direct only by folding, and probably absorbs light weakly. The bowing is taken between the end members' HSE06 gaps to that same state, which are 1.77 eV in CdSiAs2 and 1.81 in MgSiAs2.", "The structure is the supercell's average, in CdSiAs2's symmetry, and the atoms lie up to 0.06 Å from its sites. A learned potential took the relaxation's first steps, and DFT finished it."]}, "run_times": {"this_property": ["r²SCAN single point, 2 runs (8 atoms): 17 s (200 k-points) and 18 s (75 k-points, spin-polarised) on 4 vCPUs (Intel Xeon).", "r²SCAN relaxation (8 atoms, 75 k-points, 5 steps): 21 s on 4 vCPUs (Intel Xeon).", "r²SCAN single point with band energies, 2 runs (8 atoms, 75 k-points): 10 s (bands at 14 k-points) and 20 s (bands at 49 k-points) on 4 vCPUs (Intel Xeon).", "The learned potential PET-MAD, first guess at the structure, which DFT may not use (8 atoms): 10 s on 4 vCPUs (AMD EPYC).", "r²SCAN single point, 4 runs (8 atoms): from 8 s (75 k-points, spin-polarised) to 25 s (200 k-points) on 4 vCPUs, summing to 69 s.", "r²SCAN relaxation (8 atoms, 75 k-points, 5 steps): 9 s on 4 vCPUs (Intel Xeon).", "r²SCAN relaxation (112 atoms, 2×2×2 k-mesh, 4 steps): 5.3 min on 16 vCPUs (Intel Xeon).", "r²SCAN single point with band energies, 4 runs (8 atoms): from 6 s (14 k-points, bands at 5 k-points) to 24 s (75 k-points, bands at 38 k-points) on 4 vCPUs (Intel Xeon), summing to 53 s.", "r²SCAN single point with band energies (112 atoms, 1 k-point, bands at 1 k-point): 56 s on 16 vCPUs (Intel Xeon).", "The learned potential PET-MAD, relaxations of the shaken end members, with the choice of their supercell (112 atoms): 31 s on 4 vCPUs (Intel Xeon).", "HSE06 single point with band energies, 4 runs (8 atoms, bands at 5 k-points): from 23 s to 45 s (both of those: 75 k-points) on 16 vCPUs (Intel Xeon), summing to 2.4 min.", "icet and the learned potential PET-MAD, search for a special quasirandom structure, and its relaxation to start DFT from (112 atoms): 93 s on 4 vCPUs (AMD EPYC).", "r²SCAN+SOC single point with band energies, 2 runs (8 atoms, 14 k-points, bands at 5 k-points): 21 to 24 s each on 4 vCPUs (Intel Xeon).", "HSE06 single point with unfolded bands (112 atoms, 1 k-point, bands at 1 k-point): 14 min on 32 vCPUs (AMD EPYC).", "HSE06 single point with unfolded bands, 2 runs (8 atoms, 14 k-points, bands at 2 k-points): 97 s to 1.9 min each on 16 vCPUs (Intel Xeon).", "r²SCAN single point with unfolded bands, 3 runs (bands at 2 k-points): from 10 s (8 atoms, 14 k-points) to 4.3 min (112 atoms, 1 k-point) on 16 vCPUs (Intel Xeon), summing to 5.0 min.", "Together these used 13 vCPU-hours.", "Its runs, timed or not, include those on its pure end members."]}}